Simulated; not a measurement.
{"formula": "Cr2AlC", "space_group": "P6_3/mmc", "property": "relaxed structure and ground state", "method": {"name": "r²SCANh", "program": "dft", "in_general": "The crystal is relaxed with density functional theory in a plane-wave PAW code, using r²SCANh, a hybrid of r²SCAN with a tenth of exact exchange, with spin. DFT starts from a learned potential's guess (PET-MAD or PET-OMat) where that lies near the starting structure, and from the starting structure too where the guess goes far. A few collinear magnetic orders are tried wherever a moment survives, and the relaxation keeps the starting symmetry unless such an order lowers it. All this is at 0 K, for perfectly ordered crystals, without zero-point energy, spin–orbit coupling, a Hubbard U or long-range dispersion forces. Here r²SCAN relaxes each crystal first and searches its magnetic orders. r²SCANh then relaxes it again on a coarser k-mesh, and its energy is corrected to the usual mesh by the change that r²SCAN shows between the two. That leaves an error of about 2 meV per atom in an insulator, and up to 20 in a metal. Where both functionals give a crystal no moments and a gap of over 0.15 eV, and r²SCAN shows that the coarser mesh displaces its structure, that is corrected in the same way.", "caveats": ["In a magnetic alloy or element, r²SCANh has several states of the d orbitals, and one of lower symmetry may lie below this one. In our tests in HSE06 one did in four of eight such metals, by 0.04 to 0.21 eV per atom. Opposed spins can themselves lower the symmetry and reach such a state, so the difference between the two orders may be off by as much."]}, "notes": ["In a magnetic alloy or element, r²SCANh has several states of the d orbitals, and one of lower symmetry may lie below this one. In our tests in HSE06 one did in four of eight such metals, by 0.04 to 0.21 eV per atom. Opposed spins can themselves lower the symmetry and reach such a state, so the difference between the two orders may be off by as much.", "r²SCANh began from r²SCAN's result, and ran on a coarser k-mesh. Its energy is corrected to the usual mesh by the change that r²SCAN shows between the two, which in a metal leaves it uncertain by 5 to 20 meV per atom."], "values": {"volume_Å3_per_atom": 11.41, "density_g_per_cm3": 5.2, "formation_energy_eV_per_atom": 0.005, "band_gap_eV": 0.0, "magnetic_order": "ferrimagnetic", "net_spin_moment_μB_per_formula_unit": 0.1, "largest_atomic_spin_moment_μB": 1.74}, "structure": {"cell": {"a": 2.858, "c": 12.903}, "sites": [["Cr", "4f", "1/3", "2/3", 0.5868], ["Al", "2c", "1/3", "2/3", 0.25], ["C", "2a", 0, 0, 0]], "relaxed_in": "r²SCANh", "starting_structure": "a calculated one from the Materials Project", "before_relaxation": {"space_group": "P6_3/mmc", "cell": {"a": 2.825, "c": 12.601}, "sites": [["Cr", "4f", "1/3", "2/3", 0.5851], ["Al", "2c", "1/3", "2/3", 0.25], ["C", "2a", 0, 0, 0]]}}, "notes_on_the_results": {"notes": ["Relaxed Cr₂AlC: space group P6_3/mmc, 8 atoms in the primitive cell, 11.41 Å³ per atom, 5.20 g/cm³", "Neighbours: Cr has 3 C at 1.99 Å, 3 Al at 2.68 Å and 9 Cr (3 at 2.78 and 6 at 2.86 Å). Al has 6 Cr at 2.68 Å and 6 Al at 2.86 Å [anticuboctahedron]. C has 6 Cr at 1.99 Å [CCr₆ octahedron].", "Formation energy: 0.005 eV per atom, from antiferromagnetic bcc Cr (space group Im-3m), fcc Al (space group Fm-3m) and graphite (space group P6_3/mmc).", "Magnetism: ferrimagnetic, with a net moment of 0.10 μB per formula unit (μ₀M = 0.026 T). Spins are opposed in 2/3 of the Cr–Cr pairs at 2.78 Å and in 2/3 at 2.86 Å. The moments within atomic spheres, whose radii are about 0.4 of each atom's shortest bond and so grow with it, are Cr 1.74 and −1.64; Al ±0.04; C ±0.14 μB. r²SCAN searched the magnetic orders from 15 collinear starts, and its best with opposed spins was then relaxed in r²SCANh, as were parallel spins. In r²SCANh it lies 99 meV per Cr below them, give or take 40 on these k-meshes. In r²SCAN itself, the best order with opposed spins lies 75 meV per Cr below parallel spins.", "This order strains the crystal by up to 0.4% and shifts atoms by up to 0.06 Å, which is averaged out in the structure above.", "r²SCAN had relaxed the crystal to 11.27 Å³ per atom.", "Band gap (r²SCANh): none, so it is a metal."]}, "run_times": {"this_calculation": ["r²SCAN single point, 20 runs: from 6 s (8 atoms, 432 k-points, light settings) to 41 s (16 atoms, 504 k-points, spin-polarised) on 4 vCPUs, summing to 5.7 min.", "r²SCAN single point (16 atoms, 480 k-points, spin-polarised): 14 s on 16 vCPUs (AMD EPYC).", "r²SCAN relaxation, 3 runs (spin-polarised, 6 steps): from 12 s (8 atoms, 507 k-points) to 60 s (8 atoms, 1,156 k-points) on 4 vCPUs (Intel Xeon), summing to 2.0 min.", "r²SCAN relaxation, 3 runs (spin-polarised): from 8 s (8 atoms, 507 k-points, 7 steps) to 18 s (16 atoms, 216 k-points, 10 steps) on 16 vCPUs, summing to 43 s.", "r²SCAN single point, 3 runs (8 atoms, 432 k-points, spin-polarised, light settings): 19 s to 2.5 min each on 4 vCPUs, summing to 4.0 min.", "r²SCANh single point, 6 runs (spin-polarised): from 34 s (8 atoms, 200 k-points) to 7.8 min (16 atoms, 100 k-points) on 16 vCPUs (AMD EPYC), summing to 18 min.", "r²SCANh relaxation, 2 runs (spin-polarised): 3.2 min (8 atoms, 200 k-points, 6 steps) and 59 min (16 atoms, 100 k-points, 9 steps) on 16 vCPUs.", "Together these used 22 vCPU-hours."]}}